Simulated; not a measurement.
{"formula": "LaBiO4", "space_group": "C2/c", "property": "point defect", "of": {"defect": "Mg on La's site"}, "method": {"name": "DD-RSH-CAM supercell at one k-point, with the atoms held where r²SCAN left them after a search in PBEsol, and corrected for its size", "program": "VASP 6.6.1, with our DFT code for the band gap and the permittivities, and pydefect 0.10.1 for the correction", "known_error": "Four deep acceptors' levels were 0.4 to 1.2 eV deeper than measured."}, "notes": ["Charges from +3 to −1 were calculated, in a supercell of 60 atoms whose images lie 10.5 Å apart. There, at one mean-value k-point, away from Γ, VASP relaxed 16 defect structures with PBEsol, and then, with r²SCAN, the best at each charge that the defect held. A relaxation stops, often at its first step in the second functional, once it is predicted to gain under 4 meV more in the first or 8 meV in the second, and that gain is counted. One that runs out of steps may have up to 50 meV left. The size correction (after Kumagai and Oba) uses a static permittivity of 14 to 22 by axis.", "This Mg has no valence electron left to give once the defect's charge is −1, so at +1 and +3 the further holes are on the host's atoms. Only the nearest neighbours are listed, so longer bonds may be left out.", "In our tests on nine oxides of Zn, Cd or main-group metals, DD-RSH-CAM's gap was always wider than the measured one, by 0.7 eV on average. So this gap may be too wide, and levels may lie nearer one edge or both than is given.", "The remaining notes are on the crystal's structure and ground state.", "The gap in r²SCAN is typically 20 to 30% too narrow, by our tests."], "caution": "Some of these results are doubtful; see the notes after them.", "values": {"host_band_gap_eV": 3.43, "stable_charges": [3, 2, 1, -1], "further_charges_may_be_stable": true, "transition_levels": [{"charges": "+3/+2", "above_valence_band_eV": 1.71, "below_conduction_band_eV": 1.73}, {"charges": "+2/+1", "above_valence_band_eV": 2.01, "below_conduction_band_eV": 1.42}, {"charges": "+1/-1", "above_valence_band_eV": 2.06, "below_conduction_band_eV": 1.37}]}, "structure": {"cell": {"a": 7.433, "b": 11.575, "c": 5.333, "beta": 128.98}, "sites": [["La", "4e", 0, 0.139, 0.25], ["Bi", "4e", 0, 0.5952, 0.25], ["O", "8f", 0.159, 0.2882, 0.6624], ["O", "8f", 0.2306, 0.4706, 0.2215]], "relaxed_in": "r²SCAN", "starting_structure": "a calculated one from the Open Quantum Materials Database"}, "ground_state": {"method": "r²SCAN", "program": "our DFT code", "energy_above_hull_meV_per_atom": 18, "magnetic_order": "none"}, "notes_on_the_results": {"notes": ["VASP then ran DD-RSH-CAM on six of the defect's structures and on the perfect cell, with the atoms held. Those are the states that were stable in r²SCAN or might become so, and the hybrid hasn't tested any other charge. The valence-band top is the perfect cell's highest level, moved by r²SCAN's step from its k-point to the true top, and the gap of 3.4 eV is DD-RSH-CAM's by our DFT code. These values leave out spin–orbit coupling, which widens the ground state's gap by 0.03 eV. DD-RSH-CAM's share of exact exchange falls from 100% at short range to 20% at long range, which is the inverse of the crystal's electronic permittivity, and is half way between at 0.4 Å.", "As the Fermi level rises through the gap, the defect's charge goes from +3 to +2, then +1, then −1. (+3/+2) lies 1.71 eV above the valence-band top and 1.73 eV below the conduction-band bottom. (+2/+1) lies 2.01 eV above the valence-band top and 1.42 eV below the conduction-band bottom. (+1/−1) lies 2.06 eV above the valence-band top and 1.37 eV below the conduction-band bottom. It takes more than one electron at once, but there the charge 0 lies 0.00 eV higher, so near that a negative U isn't shown.", "Counting from the valence-band top, the study from r²SCAN's energies, in HSE06's gap of 2.5 eV, has (+3/+2) at 1.02 eV; (+2/−1) at 1.20 eV. That puts (+3/+2) 1.43 eV and (+2/−1) 1.26 eV below HSE06's conduction-band bottom.", "At a charge of −1, it has 4 O at 2.07 to 2.10 Å, where La had 8 O at 2.42 to 2.73 Å (of which 4 O are now 2.79 to 3.31 Å away), and lies 0.5 Å off the site. At a charge of +1, it has 5 O at 1.99 to 2.56 Å, where La had 8 O at 2.42 to 2.73 Å (of which 3 O are now 2.94 to 3.13 Å away), and lies 0.6 Å off the site, and one O atom has moved 1.8 Å off its site, and two O have formed a bond of 1.44 Å. At a charge of +2, with one unpaired electron and 81% of the atoms' spin on two O, it has 6 O at 1.99 to 2.83 Å, where La had 8 O at 2.42 to 2.73 Å (of which 2 O are now 2.78 to 2.95 Å away), and lies 0.6 Å off the site, and one O atom has moved 1.9 Å off its site, and two O have formed a bond of 1.36 Å. At a charge of +3, it has 6 O at 2.08 to 2.64 Å, where La had 8 O at 2.42 to 2.73 Å (of which 2 O are now 2.65 Å away), and lies 0.7 Å off the site, and one O atom has moved 1.6 Å towards the defect's site, and two O have formed a bond of 1.41 Å.", "At a charge of +2, DD-RSH-CAM leaves a force of 2.7 eV/Å, net of any in the perfect cell, on an atom, so that state might gain up to some tenths of an eV by relaxing.", "The remaining notes are on the crystal's structure and ground state.", "The crystal lies 18 meV per atom above another structure of this formula, one from our own calculations in space group P2_1/c."]}, "run_times": {"this_property": ["Our DFT code, r²SCAN DFPT permittivity and Born charges with their ground state (12 atoms, 90 k-points, further k-points of its own for the field's response): 47 s on 16 vCPUs (AMD EPYC).", "Our DFT code, RPA@r²SCAN dielectric matrix at one q-point with its ground state (12 atoms, 4 k-points, 744 empty bands, 150 eV screening cutoff): 17 s on 16 vCPUs (AMD EPYC).", "Our DFT code, DD-RSH-CAM single point (12 atoms, 90 k-points): 78 s on 16 vCPUs (AMD EPYC).", "Our DFT code, DD-RSH-CAM's screened stand-in single point with band energies (12 atoms, 90 k-points, bands at 1 k-point): 2.0 min on 16 vCPUs (AMD EPYC).", "Our DFT code, r²SCAN single point (12 atoms, 48 k-points): 10 s on 4 vCPUs (AMD EPYC).", "Our DFT code, HSE06 single point with band energies (12 atoms, 90 k-points, bands at 1 k-point): 98 s on 16 vCPUs (AMD EPYC).", "Our DFT code, r²SCAN single point with band energies (12 atoms, 128 k-points, bands at 4 k-points): 13 s on 4 vCPUs (AMD EPYC).", "Our DFT code, r²SCAN DFPT Γ-point phonons, permittivity and Born charges with their ground state (12 atoms, 90 k-points, further k-points of its own for the field's response): 91 s on 16 vCPUs (AMD EPYC).", "pydefect, finite-size charge corrections, 30 runs: 2 to 4 s each on 4 vCPUs, summing to 68 s.", "Its runs, timed or not, include those on the perfect crystal, and the semilocal search for the defect's structures."]}}